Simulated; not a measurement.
{"formula": "Sc2PtGa2", "space_group": "P4/mbm", "property": "orbital make-up of the electronic states", "method": {"name": "r²SCAN, with Löwdin's projections of the states", "program": "our DFT code", "known_error": "In our tests on 61 crystals, our DFT code and VASP agreed within 0.05 eV on a centre and 1 point on a share nine times in ten, but another choice of orbitals often changes a share by 10 to 60% of itself, and typically moves a centre by 0.1 eV, or by 0.3 for an early metal's d and 0.7 for a metal's p."}, "notes": ["Our DFT code projects the states on free atoms' orbitals, made orthogonal by Löwdin's method, and our own script averages over energy, so counts and shares are approximate.", "A shell's centre is the mean energy of the middle 80% of its filled states, over all its element's atoms, and its marks are the means around their 10% and 90% points. Its count includes its share of the bonds, so a formally empty shell has one too.", "Energies are from the Fermi level, and states are counted down to −12 eV, or −17 for Sc 3d, Ga 4s and Ga 4p. A shell may have gaps between its marks, so its centre is a mean and needn't be a level. Weight in a distant band can pull a mark far out, and the centre too.", "Densities of states are of both spins, and are converged to about 5%, except beside narrow peaks and in dips. Those at the Fermi level are averaged over about 0.1 eV, so beside a steep edge they take in its tail.", "The rest of the states lies in shells that aren't named, such as most elements' outer s, or in no orbital, as between the atoms. Most metals' empty p shells aren't projected on, so their neighbours' counts and shares take in part of that weight.", "The d shell of Sc is wide enough to take in part of the neighbours' states, so its weight in the filled states and at the Fermi level can be too high.", "These states are calculated without spin–orbit coupling, which would split Pt 5d."], "structure": {"cell": {"a": 6.626, "c": 4.049}, "sites": [["Sc", "4g", 0.1712, 0.6712, 0], ["Pt", "2b", 0, 0, 0.5], ["Ga", "4h", 0.3673, 0.8673, 0.5]], "relaxed_in": "r²SCAN", "starting_structure": "a calculated one from the Open Quantum Materials Database"}, "values": {"filled_shells": {"Sc 3d": {"electrons_per_atom": 1.8, "centre_eV": -1.78, "lower_mark_eV": -5.6, "upper_mark_eV": -0.2}, "Pt 5d": {"electrons_per_atom": 8.9, "centre_eV": -3.43, "lower_mark_eV": -4.7, "upper_mark_eV": -2.0}, "Ga 4s": {"electrons_per_atom": 1.1, "centre_eV": -6.86, "lower_mark_eV": -9.0, "upper_mark_eV": -2.7}, "Ga 4p": {"electrons_per_atom": 2.6, "centre_eV": -2.64, "lower_mark_eV": -6.3, "upper_mark_eV": -0.6}}, "states_at_the_fermi_level_per_eV_per_atom": 0.55, "mean_states_per_eV_per_atom_in_ranges_from_the_fermi_level": {"−1.5 to 0 eV": 0.63, "−0.3 to 0 eV": 0.56, "0 to 0.3 eV": 0.49, "0 to 1.5 eV": 0.51}, "shares_at_the_fermi_level_percent": {"Sc 3d": 63, "Ga 4p": 17, "Pt 5d": 7, "Ga 4s": 1, "the rest": 11}, "states_at_the_fermi_level_per_eV_per_atom_of_its_element": {"Sc 3d": 0.86, "Pt 5d": 0.2, "Ga 4s": 0.015, "Ga 4p": 0.24}}, "ground_state": {"method": "r²SCAN", "program": "our DFT code", "energy_above_hull_meV_per_atom": 40, "magnetic_order": "none"}, "notes_on_the_results": {"notes": ["Within 1.5 eV of the Fermi level the density of states, per eV and atom and averaged over about 0.1 eV, is highest (0.84) at −0.80 eV. Within 1.5 eV of the Fermi level it is lowest (0.43) at +1.15 eV."]}, "run_times": {"this_property": ["Our DFT code, r²SCAN single point with density of states (10 atoms, 324 k-points, 1,600-point k-mesh for the density of states): 20 s on 16 vCPUs (AMD EPYC)."]}}